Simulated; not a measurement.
{"formula": "Y3PdAu2", "space_group": "P4/mmm", "property": "optical response and colour of a metal", "method": {"name": "r²SCAN", "program": "dft", "known_error": "In our tests on 21 metals, its reflectance near 633 nm missed the measured one by 4 percentage points in the median, but by 19 to 28 in copper, TiN and AuAl₂, and in an earlier test by 38 in VN."}, "notes": ["The spectrum is that of independent particles, without local fields or spin–orbit coupling. The free electrons' damping isn't calculated, but taken as 0.1 eV. The transitions between bands are smeared by 0.1 eV, and their lifetimes, which would smooth peaks and dips, are left out.", "A reflectance is a flat surface's at normal incidence, and the colour is that of its mirror reflection in daylight. They and ε are means over polarisations. The film is free-standing and has that mean ε, and the sunlight is AM1.5G. The sphere is far smaller than the wavelength, and a value for a range is a mean over photon energy. The dip is the lowest clear local minimum from 390 to 750 nm, and its place is only rough.", "r²SCAN puts the filled d bands of Au too high, so any transitions from them begin too low, in a true metal by some tenths of an eV.", "The lowest plasmon is taken as the first energy at which ε₁ rises through zero with an ε₂ under 2, or under 5 if that zero is sharp. The strongest peak of energy loss can lie far higher. Over 8 eV ε₁ often grazes zero, so the plasmon can be many eV wide, and another zero could have counted. Its energy hasn't been tested against measurement."], "structure": {"cell": {"a": 3.555, "c": 10.686}, "sites": [["Y", "1a", 0, 0, 0], ["Y", "2g", 0, 0, 0.3382], ["Pd", "1d", 0.5, 0.5, 0.5], ["Au", "2h", 0.5, 0.5, 0.1699]], "relaxed_in": "r²SCAN", "starting_structure": "a calculated one from the Alexandria database"}, "values": {"unscreened_plasma_energy_of_free_electrons_eV": 5.38, "least_unscreened_plasma_energy_over_polarisations_eV": 5.06, "polarisation_of_plasmon_and_onset": "none, as they are those of the mean ε", "lowest_plasmon_eV": 11.76, "interband_onset_eV": null, "reflectance_percent": {"450 nm": 24, "550 nm": 37, "633 nm": 59, "650 nm": 64}, "permittivity_at_633_nm": {"ε1": -4.7, "ε2": 4.5}, "dip_in_reflectance": {"wavelength_nm": 450, "reflectance_percent": 24}, "interband_ε2": {"0.5 eV": 63, "0.75 eV": 29, "1 eV": 21, "1.25 eV": 12, "1.5 eV": 6.9, "2 eV": 4.2, "3 eV": 5.6, "5 eV": 9.3}, "plasmonic_quality_−ε1/ε2_at_633_nm": 1.0, "colour_CIELAB": {"L*": 69, "a*": 12, "b*": 21, "C*": 24}, "sunlight_absorbed_by_an_opaque_piece_percent": 37, "daylight_through_a_10_nm_film_percent": 61, "width_of_hyperbolic_range_eV": 0.0, "absorption_of_a_small_sphere_in_water_um2_per_um3": {"400 to 700 nm": 33, "700 to 1350 nm": 5.5}, "mean_interband_ε2_from_800_to_2500_nm": 22}, "ground_state": {"method": "r²SCAN", "program": "dft", "energy_above_hull_meV_per_atom": 45, "magnetic_order": "none"}, "notes_on_the_results": {"notes": ["The free electrons' plasma energy is 5.38 eV (5.5 across c and 5.1 along c). The mean ε₁ first rises through zero at 2.42 eV, but with an ε₂ of 4.7 that is too damped to count as a plasmon. With such a loss a zero counts only if its width is under a fifth of its energy, and this one's width is 1.34 eV. The lowest zero that is sharp, or has little loss, is the plasmon at 11.76 eV.", "Up to 8 eV, the mean ε₂ of the transitions between bands has local peaks of 9.6 at 4.9 eV and 8.8 at 5.9 eV. It is already over 1 at 0.3 eV, the lowest energy that is looked at, so no onset is given. A clear window, in which it stays under 1 just above the plasmon, is looked for only where the plasmon lies under 5 eV.", "Between 0.5 and 5 eV, a small sphere of it in water absorbs with its most prominent peak at 2.05 eV, where its cross-section for each volume is 48 μm² per μm³ and ε is −3.5 + 4.6i for the polarisation that absorbs most. The sphere's plasmon needs ε₁ near −3.5 and a small ε₂.", "From 5.39 eV to 5.51 eV, ε₁ is negative for one polarisation and positive for another, and that is the widest of several such stretches. But to count as hyperbolic it has to be larger in size than ε₂ in both, and no such range is 0.05 eV wide. Within that stretch it comes nearest at 5.47 eV, where ε is 0.36 + 7.1i across c and −0.32 + 6.3i along c."]}, "run_times": {"this_property": ["r²SCAN single point with independent-particle optics (6 atoms, 432 k-points, 106 bands, k·p interpolation between the k-points): 52 s on 4 vCPUs (AMD EPYC)."]}}